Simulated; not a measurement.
{"formula": "CoW3(PO4)6", "space_group": "R3", "property": "magnetic ordering temperature, exchange couplings and magnons", "method": {"name": "r²SCAN+U (U = 2.3 eV on Co and 3 eV on W) fit to collinear orders' energies, with a classical Monte Carlo", "program": "The DFT code and UppASD 6.0.2", "known_error": "On oxides and fluorides with a U it was mostly too low, and came within a quarter of the measured ordering temperature for 7 of 9 in our first test but only 1 of 11 in a second, where it gave 0.1 to 2 times the measured one, and it was far too high for a ferromagnetic iodide."}, "notes": ["These values belong to the calculated collinear order, which may well not be the real one, and another order would have others.", "The couplings are from the energies of collinear orders, with the relaxed crystal held. 20 runs were made, in cells of up to 68 atoms. The k-meshes have 12 to 27 points.", "In a ferrimagnet the Curie–Weiss temperature describes only the susceptibility far above the transition, and says little about the transition itself.", "The Curie–Weiss temperature is much rougher than an ordering temperature, and can have the wrong sign where couplings compete.", "A coupling's neighbours are the number of such pairs that an atom of its first site has, on average.", "With a U the couplings and magnons may still be too strong. Classical spins order too low, which can hide that in the temperature.", "An element's sites are numbered as they come in the structure.", "The values leave out spin–orbit coupling.", "The remaining notes are on the crystal's structure and ground state.", "The gap in r²SCAN+U may be too narrow, but a U on Mo or W can also open a gap in a crystal that is really a metal.", "The magnetic orders were compared without spin–orbit coupling, which is strong on W, and can change which is lowest.", "r²SCAN+U can choose the wrong magnetic order, or give one to a crystal that really has none."], "caution": "Some of these results are doubtful; see the notes after them.", "structure": {"cell": {"a": 8.602, "c": 21.789}, "sites": [["Co", "3a", 0, 0, -0.0013], ["W", "3a", 0, 0, 0.2176], ["W", "3a", 0, 0, 0.5011], ["W", "3a", 0, 0, 0.7162], ["P", "9b", 0.0051, 0.2841, 0.1071], ["P", "9b", -0.0012, 0.7149, 0.6104], ["O", "9b", -0.0176, 0.8142, 0.5526], ["O", "9b", 0.0504, 0.2098, 0.766], ["O", "9b", 0.0095, 0.8224, 0.2699], ["O", "9b", 0.069, 0.2233, 0.0545], ["O", "9b", 0.1483, 0.4696, 0.8348], ["O", "9b", 0.1464, 0.488, 0.12], ["O", "9b", 0.1769, 0.7199, 0.3331], ["O", "9b", 0.1805, 0.739, 0.6134]], "relaxed_in": "r²SCAN+U (U = 2.3 eV on Co and 3 eV on W)", "starting_structure": "a calculated one from the Materials Project"}, "values": {"curie_temperature_K": 5.4, "mean_field_temperature_K": 9.0, "curie_weiss_temperature_K": -6.4, "model_keeps_the_order": true, "magnon_bandwidth_meV": 5.2, "spin_wave_stiffness_meV_Å2": 39, "exchange_stiffness_pJ_per_m": 0.03, "mean_spins_with_what_they_induce_μB": {"Co": 3.0, "W1": 1.0, "W3": 1.0}, "chief_couplings": [{"pair": "Co–W1", "distance_Å": 4.77, "neighbours": 1, "spins": "opposed", "J_meV": -1.05}, {"pair": "Co–W1", "distance_Å": 5.56, "neighbours": 3, "spins": "opposed", "J_meV": -0.23}, {"pair": "Co–W3", "distance_Å": 5.09, "neighbours": 3, "spins": "opposed", "J_meV": -0.47}, {"pair": "W1–W3", "distance_Å": 6.13, "neighbours": 3, "spins": "parallel", "J_meV": 0.18}, {"pair": "W1–W3", "distance_Å": 6.17, "neighbours": 3, "spins": "parallel", "J_meV": -0.16}, {"pair": "Co–Co", "distance_Å": 8.6, "neighbours": 6, "spins": "parallel", "J_meV": 0.04}, {"pair": "Co–Co", "distance_Å": 8.8, "neighbours": 6, "spins": "parallel", "J_meV": -0.03}, {"pair": "W1–W1", "distance_Å": 8.8, "neighbours": 6, "spins": "parallel", "J_meV": 0.01}]}, "ground_state": {"method": "r²SCAN+U", "program": "dft", "energy_above_hull_meV_per_atom": 17, "magnetic_order": "ferrimagnetic", "kind_of_order_is_decided_in_this_method": false}, "notes_on_the_results": {"notes": ["They are fitted to E = −Σ J e·e over pairs of unit vectors, so a positive J favours parallel spins. There are 12 couplings, out to 8.8 Å, which take in those of longer bonds. Of the couplings, 4 are too small to tell from none, and taken as none. The fit misses the energies by 0.01 meV per spin, where those energies span 2.1 meV per spin. With only 7 of the couplings it misses by 0.03, so the others may be standing in for something else, and the results are rough.", "All of one atom's couplings add up to: Co +3.19, W1 +1.88, W3 +1.47 meV. In such a sum each counts as positive where it favours this order. In the model, parallel spins lie 2.1 meV per spin above this order, with the structure held.", "In the model this order is stable against every small turn, so no spiral, canting or other order lies lower.", "The magnons are from linear spin-wave theory without anisotropy. Their stiffness is the geometric mean of three principal values that run from 17 to 60 meV Å².", "With the same couplings, quantum spins that all had one S would have mean-field and Curie–Weiss temperatures (S + 1)/S times as large as these classical ones. But the model's moments differ in size, and if the real spins do too, no such factor holds.", "The remaining notes are on the crystal's structure and ground state.", "The magnetic order is undecided, since the lowest states are too close to rank with confidence.", "The gap depends on the order: in r²SCAN+U and on the same k-points, another state, with opposed spins and no net moment, has a gap that is 0.13 eV wider."]}, "run_times": {"this_property": ["r²SCAN+U single point, 20 runs (spin-polarised): from 13 s (34 atoms, 3×3×3 k-mesh) to 89 s (68 atoms, 12 k-points) on 16 vCPUs (AMD EPYC), summing to 14 min.", "UppASD, classical Heisenberg Monte Carlo temperature scan with the model's ground state and spin waves (3 spins and 22 couplings per cell, supercells of some thousands of spins): 23 s on 16 vCPUs (AMD EPYC).", "Together these used 3.8 vCPU-hours."]}}